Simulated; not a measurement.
{"fragment": "SiClCH3", "formula": "SiCH3Cl", "face": "Mo₅Si₃(110)", "about": "Part of a network of reactions for the thermal atomic layer deposition of Mo5Si3 on itself. The slab was cut from the crystal at rev-vdW-DF2's lattice (a = 9.661, c = 4.905 Å), and is 6.8 Å thick, with its lowest 39% of atoms held and Si outermost. In rev-vdW-DF2 it had the lowest surface energy of 18 endings of 3 low-index faces that aren't polar, each in its smallest cell, at chemical potentials midway between those of the film's equilibria with its two neighbouring solids. In rev-vdW-DF2's tests of this slab with Cl, CO and an adatom, a finer k-mesh than the energies' moved an energy of adsorption by up to 0.01 eV (0.7%), a wider cell (where the site was the same) by 0.010 eV (0.5%), and more held layers by 0.11 eV (5.8%), where the percentages are of those energies' mean size.", "method": "Plane-wave PAW DFT. rev-vdW-DF2 made the structures and vibrations, from starts that learned potentials proposed, and r²SCAN+rVV10, optB88-vdW and RPBE are single points on those structures. optB88-vdW is close kin to rev-vdW-DF2, so their agreement shows little, and RPBE has no dispersion, so it binds large fragments too weakly. A star marks what is adsorbed. Each fragment is alone in its cell on a clean face, where a film that grows is crowded and rough. Energies are electronic, with no zero-point energy unless they say so. The slab is Mo30Si24, with its lowest 21 atoms held, in a cell of 1.01 nm² by 25 Å, with a dipole correction. Its k-mesh is 2×2 shifted for structures and 3×3 for energies, which are extrapolated from a Gaussian smearing of 0.2 eV. Each energy had a search for lower electronic states. rev-vdW-DF2's also tested for a magnet, and the other methods have spin only where it found one. Free molecules and solids were relaxed in rev-vdW-DF2 too, in cells and meshes of their own, and each method has one cutoff for them and the slab. Atoms count as bonded within 1.22 times the sum of their covalent radii plus 0.1 Å, and hollows of different stacking aren't told apart. Wavenumbers are with the slab held still, so by the reduced mass the stretch of a bond to one of its atoms is too low, by up to about half where that atom is much the lighter.", "search": "The learned potential PET-MAD relaxed 112 starts, which were made by docking it at random sites. It then tried 64 changes to the lowest. Another learned potential relaxed 144 more starts. DFT relaxed 2 of the proposed structures.", "known_errors": ["Against 9 binding energies of H, O and small molecules on Ru, Rh and Ir, derived from measurements, the mean absolute error was 0.33 eV (29% of the mean size) in rev-vdW-DF2, 0.49 (43%) in r²SCAN+rVV10, 0.33 (29%) in optB88-vdW and 0.29 (25%) in RPBE. In rev-vdW-DF2, all of them were too strong. RPBE's error is mostly that of NH₃ and two alkanes, which it binds too weakly or not at all. In rev-vdW-DF2, 7 differences between them of over 0.2 eV (0.61 on average) were 25% off, and 100% had the right sign. So rev-vdW-DF2 missed our pass mark (0.2 eV and 25%, with differences under 50% off and 85% right in sign). Trends between faces are barely tested. No measured case had a halogen, a precursor or a large ligand, or was on Mo or a compound.", "A random 75 early fragments were searched again, about three times as hard and from another seed. In rev-vdW-DF2 that found a state over 0.1 eV lower (3% of a mean formation energy) in 6 of them, by at most 0.8 eV. The larger ones among them had had about 50 to 65 starts on PET-MAD, where later ones have 112."], "first_starts_that_became_something_else_on_PET-MAD": {"SiCH3* + Cl*": 24}, "formation_energy_eV": {"reaction": "CH4(g) + SiH4(g) + HCl(g) → SiClCH3* + 3 H2(g)", "rev-vdW-DF2": -1.69, "r²SCAN+rVV10": -1.68, "optB88-vdW": -1.7, "RPBE": -0.81, "range": "0.89 eV, 61% of their mean size (0.02 eV without RPBE)", "signs": "agree"}, "in_rev-vdW-DF2": {"bonded": "Si to 2 Mo", "bonds_to_the_slab_Å": {"Si5–Mo(s)": [2.52, 2.52]}, "own_bonds_Å": {"C1–H2": 1.1, "C1–H3": 1.1, "C1–H4": 1.1, "C1–Si5": 1.88, "Si5–Cl6": 2.12}, "bader_charge_e": -0.14, "bader_charges_e": {"C1": -0.71, "H2": 0.03, "H3": 0.03, "H4": 0.01, "Si5": 1.26, "Cl6": -0.76}, "work_function_eV": {"clean": 4.92, "with_it": 5.03}, "d_band_centre_of_the_bonded_atoms_when_clean_eV": -0.32, "largest_move_of_a_slab_atom_Å": 0.15, "wavenumbers_cm-1": "41 60 92 123 152 182 195 273 452 678 725 775 1218 1389 1392 2930 3012 3013", "poses_and_their_eV_above_it_on_the_structures_mesh": [["Si to 2 Mo", 0.0], ["Si to 1 Mo and 1 Si", 0.45]], "structure_Å": "C1 0.00 0.00 2.55; H2 -0.68 -0.59 3.18; H3 0.53 0.72 3.18; H4 0.73 -0.68 2.09; Si5 -0.98 0.91 1.23; Cl6 -2.29 2.12 2.39; Mo(s) -0.04 1.94 -0.88; Mo(s) -1.94 -0.11 -0.88"}, "run_times": ["a search for a fragment's poses with the learned potential PET-MAD (60 atoms): 389 s on 16 vCPUs (AMD EPYC).", "relaxations with a learned potential, and not DFT (60 atoms): 26 s on one shared H100.", "rev-vdW-DF2 relaxation of a slab, 3 runs (54 to 60 atoms): 20 to 219 s each on 16 vCPUs (AMD EPYC, Intel Xeon).", "rev-vdW-DF2 single point on a slab, with a search for lower electronic states, 3 runs (54 to 60 atoms): 17 to 211 s each on 16 vCPUs (AMD EPYC, Intel Xeon).", "r²SCAN+rVV10 single point on a slab, with a search for lower electronic states, 2 runs (54 to 60 atoms): 51 to 91 s each on 16 vCPUs (AMD EPYC).", "optB88-vdW single point on a slab, with a search for lower electronic states, 2 runs (54 to 60 atoms): 36 to 41 s each on 16 vCPUs (AMD EPYC, Intel Xeon).", "RPBE single point on a slab, with a search for lower electronic states, 2 runs (54 to 60 atoms): 41 to 87 s each on 16 vCPUs (Intel Xeon).", "rev-vdW-DF2 force constants of an adsorbate by finite differences in the DFT code (60 atoms): 391 s on 16 vCPUs (AMD EPYC)."]}